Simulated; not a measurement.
{"formula": "SrNi2P2", "space_group": "I4/mmm", "property": "surface energy and work function", "of": {"face": "(1 0 1)", "termination": "P, with Ni at 0.36 Å beneath it as cut"}, "method": {"name": "r²SCAN on a slab", "program": "dft", "known_error": "In our r²SCAN tests, work functions were 0.2 eV too low on average and up to 0.7 (37 faces of 16 crystals), and five elements' mean surface energies within 21% of measurement; compounds' are untested."}, "notes": ["The slab has no spin, so any moment that Ni would take up at the face is left out.", "The surface stress is rough: in our test on one face of a metal, it went from 0.8 to 1.9 N/m with the mesh and the thickness.", "The cut breaks 17.5 Sr–P (3.22 Å), 8.7 Ni–Ni (2.75 Å) and 8.7 Ni–P (2.23 Å) bonds per nm², for the two new faces together.", "The slab is bare and stoichiometric. A learned potential (PET-OMat) chose its cut and starting positions, from which r²SCAN relaxed it. A reconstruction may have been missed, and no other thickness was tried."], "structure": {"cell": {"a": 3.888, "c": 11.101}, "sites": [["Sr", "2a", 0, 0, 0], ["Ni", "4d", 0, 0.5, 0.25], ["P", "4e", 0, 0, 0.3485]], "relaxed_in": "r²SCAN", "starting_structure": "a calculated one from the Materials Cloud three-dimensional crystals database, as copied in the data set Massive Atomic Diversity", "slab": {"atoms": 20, "thickness_A": 14.7, "surface_cell": {"a": 3.89, "b": 6.19, "gamma": 108.3}}}, "values": {"surface_energy_J_per_m2": 0.95, "work_function_eV": 4.45, "tensile_surface_stress_averaged_over_directions_N_per_m": 1.3, "outer_atoms_move_out_from_slab_middle_A": {"P": 0.0}}, "ground_state": {"method": "r²SCAN", "program": "dft", "energy_above_hull_meV_per_atom": 0, "magnetic_order": "none"}, "run_times": {"this_property": ["The learned potential PET-OMat, first guess at the structure, which DFT may not use (5 atoms): 7 s on 4 vCPUs (Intel Xeon).", "The learned potential PET-OMat, screening and relaxations of candidate slabs, 3 runs (at most 112 atoms): from 33 s (1 face) to 3.2 min (12 faces) on 16 vCPUs, summing to 4.5 min.", "r²SCAN relaxation in a fixed cell, 4 runs (cell with vacuum): from 31 s (20 atoms, 60 k-points, 5 steps) to 1.8 min (30 atoms, 50 k-points, 8 steps) on 16 vCPUs (AMD EPYC), summing to 4.4 min.", "r²SCAN single point, 6 runs: from 21 s (10 atoms, 1,200 k-points) to 89 s (30 atoms, 98 k-points, cell with vacuum) on 16 vCPUs (AMD EPYC), summing to 4.8 min.", "r²SCAN single point, 2 runs (5 atoms): 55 s (3,528 k-points) and 64 s (2,450 k-points) on 4 vCPUs (AMD EPYC).", "Together these used 3.8 vCPU-hours.", "These runs were for 4 cuts of its faces together."]}}